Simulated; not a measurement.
{"material": "amorphous Sb₂₄Ge₆Se₇₀", "nominal_atomic_percent": {"Ge": 6.0, "Sb": 24.0, "Se": 70.0}, "how_its_cells_were_made": "A learned potential (a NEP) cooled 6 melts of about 100 atoms (starting temperature 1200 K) at 0.7 K/ps, under 0.3 GPa, and another, PET-MAD, annealed them. VASP, in r²SCAN+rVV10 without spin, then relaxed each glass's atoms and volume at 0 K. The melts were cooled under a load, which was chosen to bring six trial glasses near their measured densities. So fast a quench leaves more disorder than a real glass has, and the composition may really crystallise or unmix.", "cell": "Number 1 of 6. One cell's values scatter about the glass's.", "atoms_in_the_cell": {"Ge": 6, "Sb": 24, "Se": 70}, "structure": {"method": "A learned potential's quench, last relaxed in r²SCAN+rVV10 by our DFT code.", "cubic_cell_side_angstrom": 14.461, "positions_angstrom": {"Ge": [[5.17, 5.62, 4.26], [8.95, 7.62, 5.08], [10.17, 9.06, 13.93], [9.41, 3.87, 10.27], [12.94, 9.57, 9.29], [1.23, 2.89, 7.17]], "Sb": [[2.07, 4.88, 3.91], [2.27, 11.63, 12.1], [3.17, 11.16, 3.11], [3.38, 8.67, 9.5], [7.13, 14.04, 3.4], [11.37, 5.06, 5.81], [10.38, 1.17, 2.86], [10.33, 5.32, 13.31], [6.62, 8.62, 13.8], [6.75, 6.26, 8.17], [2.52, 14.0, 5.66], [0.53, 6.72, 7.65], [4.68, 0.25, 11.62], [13.44, 11.95, 13.56], [3.22, 3.99, 0.21], [11.55, 12.63, 6.72], [5.97, 10.98, 5.82], [11.05, 1.8, 8.11], [12.11, 7.16, 2.44], [7.37, 0.77, 14.2], [9.72, 10.92, 3.17], [8.35, 14.18, 10.09], [1.1, 0.62, 13.64], [14.08, 4.05, 0.34]], "Se": [[6.88, 4.1, 0.4], [12.98, 6.4, 0.03], [8.32, 10.56, 13.8], [12.52, 2.57, 13.14], [10.99, 12.46, 12.69], [11.89, 9.8, 0.82], [6.24, 2.82, 12.93], [5.8, 13.31, 7.06], [10.77, 9.14, 4.88], [13.14, 5.13, 3.87], [11.44, 12.79, 10.41], [12.51, 7.64, 8.01], [5.84, 11.66, 3.21], [1.81, 5.78, 1.47], [13.13, 8.99, 11.63], [14.38, 8.06, 3.47], [1.95, 13.44, 3.23], [8.64, 7.89, 7.4], [5.6, 10.79, 10.47], [6.18, 1.14, 9.7], [3.37, 8.5, 0.52], [8.68, 12.31, 5.12], [7.05, 8.42, 3.81], [8.35, 1.73, 4.28], [11.52, 2.49, 5.58], [12.09, 14.04, 4.34], [5.06, 0.41, 5.37], [3.66, 12.74, 10.13], [2.95, 4.57, 7.04], [2.15, 1.86, 1.29], [1.35, 4.28, 12.85], [0.39, 10.06, 2.33], [5.54, 0.52, 1.55], [13.74, 11.1, 6.24], [9.15, 3.59, 0.64], [13.88, 4.32, 7.78], [9.75, 1.72, 11.24], [13.7, 14.05, 0.66], [3.35, 7.07, 4.56], [2.99, 2.98, 10.14], [8.26, 5.43, 11.63], [4.72, 10.37, 14.16], [11.62, 4.92, 10.41], [4.3, 3.59, 3.37], [1.02, 1.68, 5.16], [6.7, 8.47, 11.11], [0.15, 12.98, 11.4], [4.7, 7.19, 11.22], [1.68, 1.38, 8.97], [9.18, 7.13, 0.43], [9.13, 0.14, 7.59], [2.89, 13.16, 14.08], [12.14, 12.02, 3.14], [0.24, 10.92, 8.37], [7.15, 11.47, 8.88], [10.9, 8.2, 11.78], [4.54, 3.47, 8.44], [10.87, 10.85, 9.11], [6.44, 4.76, 6.06], [8.71, 3.88, 8.07], [3.23, 10.77, 5.64], [9.42, 5.5, 4.13], [4.82, 8.06, 7.49], [6.53, 6.53, 2.52], [12.94, 14.36, 8.04], [6.54, 13.25, 12.69], [13.11, 3.2, 10.95], [1.47, 6.86, 10.03], [9.19, 13.56, 1.69], [1.2, 9.26, 0.21]]}}, "density": {"method": "The volume that VASP's r²SCAN+rVV10 gave after the learned potential's quench.", "known_error": "It was about 4% under the measured density in 32 chalcogenide glasses and films.", "g_per_cm3": 4.88}, "thermal_conductivity": {"method": "Calculated by the harmonic theory of Allen and Feldman, in r²SCAN+rVV10 without spin, by our plane-wave PAW DFT code. That relaxed the cell's atoms again at its volume, to 0.003 eV/Å, and found its force constants by perturbation theory, at 300 eV and Γ. They were interpolated to 4×4×4 wavevectors. The long-ranged forces of the Born charges are left out in this cell, where the filled and empty levels at that k-point, which may be a defect's, lie within 0.5 eV, and the levels there are smeared by 0.05 eV. A mode's diffusivity sums its couplings to the others by the heat flux, and we gave that sum's delta function a Gaussian's standard deviation of 0.35 meV, which is four spacings of the lower half of the modes. The modes have Bose–Einstein statistics, and the structure is frozen at every temperature. Anharmonicity, the long free paths of sound waves, any electrons' heat and a film's interfaces are left out.", "known_error": "It usually reads low, and it failed its check on changes. For about 35 chalcogenide glasses and films at room temperature, it gave a median of about 0.75 of the measured value, and 0.6 to 1.15 for eight in ten. Most bulk selenides read about 0.7, as did Ge₂Sb₂Te₅, the best-measured film, while one laboratory's films and two Te-rich glasses mostly read high. It followed the changes among bulk Ge–Ga–Se glasses, but among like tellurides it did worse than assuming none. Other temperatures are unchecked, and many such glasses soften or crystallise below 600 K.", "at_300_k_w_per_m_k": 0.146, "along_x_y_and_z_at_300_k_w_per_m_k": [0.151, 0.155, 0.132], "by_temperature_w_per_m_k": {"100 K": 0.133, "150 K": 0.141, "200 K": 0.144, "250 K": 0.145, "300 K": 0.146, "400 K": 0.147, "500 K": 0.147, "600 K": 0.147}}, "run_times": ["r²SCAN+rVV10 relaxation, perturbation theory and Allen–Feldman sums in our DFT code (100 atoms): 992 s on 16 vCPUs (AMD EPYC)."]}